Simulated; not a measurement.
{"formula": "Y3In5S12", "space_group": "P2_1/m", "property": "surface energy and band edges", "of": {"face": "(1 0 0)", "termination": "In, with S at 0.63 Å and S at 1.34 Å beneath it as cut"}, "method": {"name": "r²SCAN on a slab", "program": "dft"}, "notes": ["The cut isn't flat, but goes round some atoms.", "The cut breaks 14.5 In–S (2.61 to 2.74 Å) bonds per nm², for the two new faces together.", "The slab is bare and stoichiometric. A learned potential (PET-OMat) chose its cut and starting positions, from which r²SCAN relaxed it, with its middle held.", "The remaining notes are on the crystal's structure and ground state.", "The gap in r²SCAN is typically 20 to 30% too narrow, by our tests."], "caution": "Some of these results are doubtful; see the notes after them.", "structure": {"cell": {"a": 10.954, "b": 3.889, "c": 21.321, "beta": 96.06}, "sites": [["Y", "2e", 0.0294, 0.25, 0.4119], ["Y", "2e", 0.7131, 0.25, 0.7149], ["Y", "2e", 0.9149, 0.25, 0.2352], ["In", "2e", 0.2396, 0.25, 0.9413], ["In", "2e", 0.3507, 0.25, 0.6666], ["In", "2e", 0.5446, 0.25, 0.1745], ["In", "2e", 0.6509, 0.25, 0.527], ["In", "2e", 0.8339, 0.25, 0.8859], ["S", "2e", 0.0602, 0.25, 0.8591], ["S", "2e", 0.1347, 0.25, 0.038], ["S", "2e", 0.1647, 0.25, 0.2106], ["S", "2e", 0.2785, 0.25, 0.3875], ["S", "2e", 0.2918, 0.25, 0.7827], ["S", "2e", 0.4215, 0.25, 0.5526], ["S", "2e", 0.4866, 0.25, 0.2903], ["S", "2e", 0.6073, 0.25, 0.8424], ["S", "2e", 0.6206, 0.25, 0.0623], ["S", "2e", 0.7989, 0.25, 0.3491], ["S", "2e", 0.8759, 0.25, 0.5087], ["S", "2e", 0.9633, 0.25, 0.6842]], "relaxed_in": "r²SCAN", "starting_structure": "a calculated one from the Materials Cloud three-dimensional crystals database, as copied in the data set Massive Atomic Diversity", "slab": {"atoms": 80, "thickness_A": 21.8, "surface_cell": {"a": 3.89, "b": 21.32, "gamma": 90.0}}}, "values": {"surface_energy_J_per_m2": null, "ionisation_energy_eV": null, "electron_affinity_eV": null}, "ground_state": {"method": "r²SCAN", "program": "dft", "energy_above_hull_meV_per_atom": 11, "magnetic_order": "none"}, "notes_on_the_results": {"notes": ["More than 3.5 Å below the face, neighbouring atoms move 0.5 Å against each other as the slab relaxes, so it may no longer be a piece of this crystal. So its figures are unreliable, and none is given as a value."], "on_the_method": {"known_error": "None applies, since it gives no value."}}, "run_times": {"this_property": ["The learned potential PET-OMat, first guess at the structure, which DFT may not use (40 atoms): 12 s on 4 vCPUs (AMD EPYC).", "The learned potential PET-OMat, screening and relaxations of candidate slabs, 4 runs: from 2.0 min (at most 128 atoms, 1 face) to 15 min (at most 128 atoms, 14 faces) on 16 vCPUs (AMD EPYC), summing to 28 min.", "r²SCAN relaxation in a fixed cell, 8 runs (cell with vacuum): from 19 s (40 atoms, 5 k-points, 7 steps) to 2.1 min (80 atoms, 12 k-points, 9 steps) on 16 vCPUs (AMD EPYC), summing to 8.4 min.", "r²SCAN single point, 13 runs: from 12 s (40 atoms, 18 k-points) to 70 s (80 atoms, 16 k-points, cell with vacuum) on 16 vCPUs (AMD EPYC), summing to 6.7 min.", "r²SCAN single point with band energies, 5 runs: from 12 s (40 atoms, 18 k-points, bands at 1 k-point) to 2.3 min (120 atoms, 6 k-points, bands at 15 k-points, cell with vacuum) on 16 vCPUs (AMD EPYC), summing to 7.7 min.", "r²SCAN single point with band energies (40 atoms, 10 k-points, bands at 1 k-point): 24 s on 4 vCPUs (AMD EPYC).", "HSE06 single point with band energies (40 atoms, 10 k-points, bands at 4 k-points): 46 s on 32 vCPUs (AMD EPYC).", "HSE06 single point, 2 runs (cell with vacuum): 1.9 min (40 atoms, 8 k-points) and 4.9 min (80 atoms, 4 k-points) on 16 vCPUs (AMD EPYC).", "Together these used 16 vCPU-hours.", "These runs were for 4 cuts of its faces together."]}}